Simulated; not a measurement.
{"formula": "Li2CN2", "space_group": "I4/mmm", "property": "effective masses", "method": {"name": "r²SCAN without spin–orbit coupling or phonons, as the bare bands' conductivity masses, averaged over each edge's carriers at 300 K", "program": "The DFT code and BoltzTraP2 26.3.1", "known_error": "In our tests against HSE06 with spin–orbit coupling, r²SCAN's mean masses were 8% off for the electrons of 12 semiconductors and 13% off for the holes of nine, which were mostly too light."}, "notes": ["A carrier's mass is the harmonic mean over directions.", "The distance to the next band is the least at one k-point, among the states within 0.1 eV of the edge.", "Coordinates of k are in the reciprocal axes of the conventional cell.", "The remaining notes are on the crystal's structure and ground state.", "The gap in r²SCAN is typically 20 to 30% too narrow, by our tests."], "caution": "The crystal's structure or ground state is in some doubt; see the notes after the results.", "values": {"electron_mass_mₑ": 0.74, "electron_masses_by_direction_mₑ": {"in the ab plane": 0.55, "along c": 2.7}, "electron_density_of_states_mass_mₑ": 0.91, "effective_density_of_conduction_states_at_300_K_per_cm3": 2.2e+19, "conduction_bottom_at": "zone-boundary point k = (0, 0, 1)", "distance_to_the_next_conduction_band_eV": 1.72, "hole_mass_mₑ": 1.3, "hole_masses_by_direction_mₑ": {"in the ab plane": 2.9, "along c": 0.62}, "hole_density_of_states_mass_mₑ": 2.8, "effective_density_of_valence_states_at_300_K_per_cm3": 1.2e+20, "valence_top_at": "zone-boundary point k = (0, 0, 1)", "distance_to_the_next_valence_band_eV": 0.0}, "structure": {"cell": {"a": 3.656, "c": 8.705}, "sites": [["Li", "4d", 0, 0.5, 0.25], ["C", "2a", 0, 0, 0], ["N", "4e", 0, 0, 0.141]], "relaxed_in": "r²SCAN", "starting_structure": "a measured one from the Crystallography Open Database"}, "ground_state": {"method": "r²SCAN", "program": "dft", "energy_above_hull_meV_per_atom": 0, "magnetic_order": "none"}, "notes_on_the_results": {"notes": ["Two bands meet at the valence top.", "The remaining notes are on the crystal's structure and ground state.", "Learned potentials relaxed some other structures of this formula and put them higher, and DFT didn't calculate them, so one may still be lower."]}, "run_times": {"this_property": ["r²SCAN single point with band energies, 5 runs (5 atoms, 147 k-points): from 5 s (bands at 89 k-points) to 6 s (bands at 320 k-points) on 4 vCPUs (AMD EPYC), summing to 28 s.", "BoltzTraP2, band interpolation and Boltzmann transport (5 atoms, 3 bands, 460 irreducible k-points): 7 s on 4 vCPUs (AMD EPYC).", "Together these used 2.3 vCPU-minutes."]}}